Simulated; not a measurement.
{"title": "SiHCl(g) + H* → SiH₂Cl*, at a surface Si atom on H-covered 3C-SiC(001)-2×1", "sort": "insertion in a surface bond", "process": "epitaxy on 3C-SiC from the vapour, or its doping, pretreatment or contamination", "equation": "SiHCl(g) + H* → SiH₂Cl*", "surface": "H-covered 3C-SiC(001)-2×1: rows of dimers, eight to a cell, on the face that ends in Si. Each dangling bond bears H. The site is a surface Si atom. In the equation, * marks a group on the surface.", "molecules": ["chlorosilylene"], "series": [{"series": "insertion in a surface bond, as the crystal changes (reaction: SiHCl(g) + H* → SiH₂Cl*; face: (001)-2×1; cover of the other sites: H)", "what_changes": "the crystal", "here": "3C-SiC, at a surface Si atom"}, {"series": "insertion in a surface bond, as the reaction changes (crystal: 3C-SiC; face: (001)-2×1; cover of the other sites: H; at a surface Si atom)", "what_changes": "the reaction", "here": "SiHCl(g) + H* → SiH₂Cl*"}], "method": {"slab": "The slab has 7 atomic layers, and was built at the bulk's r²SCAN+rVV10 lattice constants. Its lowest two layers are held, as is the underside's ending of H on dimers. The top's reconstruction and cover were chosen, and weren't tested against others. For this record DFT relaxed all but the 48 held atoms of the slab's 144 (Si₆₄C₄₈H₃₂), in a periodic cell of 12.31 by 12.31 Å at 90° (1.52 nm²) that is 25 Å high.", "dft": "Plane-wave PAW DFT in our DFT code, with a cutoff of 510 eV (around which the plane waves fade out), a 2×2 mesh of k-points shifted from Γ by 0.5 and 0.5 of a step, Gaussian smearing of 0.02 eV and a dipole correction. Each gas is one molecule in a box, at the same cutoff. Structures were converged on r²SCAN+rVV10's own forces, to 0.03 eV/Å unless a doubt says otherwise, by our optimiser, in which a learned potential only chooses the next point. Each energy is then a single point with a search for lower electronic states, magnetic ones included. The values in HSE06-D3(BJ), rev-vdW-DF2, RPBE and ωB97M-V are such single points on r²SCAN+rVV10's structures, and not those methods' own minima or saddles. RPBE has no dispersion term, so can put a state that dispersion binds, as it does a large adsorbed molecule, far too high.", "search": "Paths were searched with the potential PET-MAD (PET-MAD-S 1.6, learned from r²SCAN without spin), with D3(BJ) added. From 1 choice of reacting atoms it relaxed 108 poses with the bonds half made, tried to climb from 15 of them to saddles, and drove the bonds from 10 other starts, and found 22 paths, repeats included. 5 of the lowest paths were then tried in DFT. The record gives one that runs downhill from the gas if there is one, and otherwise the lowest, preferring those without side reactions. Each saddle has a negative curvature in DFT, and was followed down on both sides. A lower path, or another reaction altogether, may exist. Any barrier between the gas and the path's start wasn't searched for in DFT.", "zero_point_terms": "They are harmonic, from the vibrations of 11 atoms at and around the reacting bonds, with all the others held. Each is for r²SCAN+rVV10's own states, and needn't suit a method whose value is between others.", "warnings": "The optimiser's points go through the program's interface for dynamics, which can warn of a trajectory's energy whenever the search jumps to an unrelated structure. A real change of electronic state at a given structure shows against its single point, and is then listed as a doubt."}, "known_errors": ["This sort of step hasn't been checked against measurements. Where 17 of our saddles' energies from the gas were set against experiments, mostly for small molecules on silicon and metals, r²SCAN+rVV10 was off by 0.38 eV on average (70% of their mean size), and too low in 16. On the same structures the error was 0.30 eV (55%) in rev-vdW-DF2, 0.28 eV (51%) in RPBE.", "In 94 random steps of this kind, a second search with two to four times the tries found a path more than 0.1 eV lower, or one with no barrier, in 6, where barriers averaged 1.0 eV. Six slower ones hadn't ended, and neither search can find a mechanism that wasn't among its routes.", "On our structures, mostly of non-metals, VASP's single points repeated 133 of r²SCAN+rVV10's barriers to 0.008 eV on average (1% of their mean size), and 159 reaction energies to 0.012 eV (1%). A finer k-mesh moved such values by under 0.01 eV on average (under 1%), and by 0.17 eV at most.", "Energies are electronic ones, extrapolated to no smearing, with no zero-point, thermal or entropy terms and no spin–orbit coupling. They hold for this slab and coverage, and the slab's size wasn't varied for this case."], "reacting_bonds": {"site_and_mechanism": "the Si atom enters the Si–H bond", "bonds_to_form": ["Si145–Si11", "Si145–H143"], "bonds_to_break": ["Si11–H143"]}, "outcome": "One saddle was found on the path.", "values": [{"quantity": "barrier", "definition": "The energy of the saddle less that of the path's start.", "eV": {"r²SCAN+rVV10": 0.1, "HSE06-D3(BJ)": 0.19, "rev-vdW-DF2": 0.17, "RPBE": 0.17, "ωB97M-V": 0.27}, "agreement": "The slab's 4 methods with dispersion span 0.17 eV.", "zero_point_term_to_add_eV": {"r²SCAN+rVV10": -0.02}}, {"quantity": "saddle's energy from the gas", "definition": "The energy of the saddle less that of the reactants apart. It's negative where the saddle lies below the gas's level.", "eV": {"r²SCAN+rVV10": -0.67, "HSE06-D3(BJ)": -0.76, "rev-vdW-DF2": -0.48, "RPBE": 0.01, "ωB97M-V": -0.33}, "agreement": "The slab's 4 methods with dispersion agree on the sign, and span 0.43 eV, or 64% of r²SCAN+rVV10's value.", "zero_point_term_to_add_eV": {"r²SCAN+rVV10": 0.03}}, {"quantity": "reverse barrier", "definition": "The energy of the saddle less that of the path's end.", "eV": {"r²SCAN+rVV10": 1.58, "HSE06-D3(BJ)": 1.59, "rev-vdW-DF2": 1.48, "RPBE": 1.51, "ωB97M-V": 1.64}, "agreement": "The slab's 4 methods with dispersion span 0.16 eV, or 10% of r²SCAN+rVV10's value.", "zero_point_term_to_add_eV": {"r²SCAN+rVV10": -0.06}}, {"quantity": "adsorption energy", "definition": "The energy of the path's start less that of the reactants apart. It's negative where the gas binds, before it reacts. Only places near the reacting sites were searched.", "eV": {"r²SCAN+rVV10": -0.77, "HSE06-D3(BJ)": -0.95, "rev-vdW-DF2": -0.65, "RPBE": -0.16, "ωB97M-V": -0.6}, "agreement": "The slab's 4 methods with dispersion agree on the sign, and span 0.35 eV, or 45% of r²SCAN+rVV10's value. RPBE, without dispersion, has the same sign as r²SCAN+rVV10.", "zero_point_term_to_add_eV": {"r²SCAN+rVV10": 0.06}}, {"quantity": "reaction energy", "definition": "The energy of the path's end less that of the reactants apart. It's negative where the step releases energy. The product is the minimum in which this path ends, and may not be the lowest.", "eV": {"r²SCAN+rVV10": -2.25, "HSE06-D3(BJ)": -2.35, "rev-vdW-DF2": -1.97, "RPBE": -1.5, "ωB97M-V": -1.97}, "agreement": "The slab's 4 methods with dispersion agree on the sign, and span 0.38 eV, or 17% of r²SCAN+rVV10's value. RPBE, without dispersion, has the same sign as r²SCAN+rVV10.", "zero_point_term_to_add_eV": {"r²SCAN+rVV10": 0.1}}], "rate_constants": {"about": "log₁₀ of rates in s⁻¹ over one saddle at one site, by harmonic transition-state theory. Each takes its method's energies, and r²SCAN+rVV10's quantum vibrations of the atoms that the zero-point terms cover, with those under 50 cm⁻¹ raised to that. The spread is that of the methods with dispersion. It isn't the whole error, since tunnelling, other paths, anharmonic motion and the other atoms' entropy are left out. None is given where a barrier is too low for the theory, or from a molecule that the method binds by under 3kT. They haven't been checked against measurements, and aren't rates of growth or etching.", "tables": [{"of": "From the gas over the saddle. It's for a free site and an ideal gas at 1 Torr, and holds while adsorbed molecules mostly desorb again. None is given where they would mostly fill the site.", "rates": [{"celsius": 1100, "log10_per_second": {"r²SCAN+rVV10": 3.8, "HSE06-D3(BJ)": 4.2, "rev-vdW-DF2": 3.1, "RPBE": 1.3, "ωB97M-V": 2.6}, "spread_in_decades": 1.6}, {"celsius": 1350, "log10_per_second": {"r²SCAN+rVV10": 3.6, "HSE06-D3(BJ)": 3.9, "rev-vdW-DF2": 3.0, "RPBE": 1.5, "ωB97M-V": 2.5}, "spread_in_decades": 1.4}, {"celsius": 1600, "log10_per_second": {"r²SCAN+rVV10": 3.4, "HSE06-D3(BJ)": 3.7, "rev-vdW-DF2": 2.9, "RPBE": 1.6, "ωB97M-V": 2.5}, "spread_in_decades": 1.2}]}, {"of": "From the path's start over the saddle. The molecule can desorb instead, so this doesn't rank gases by how readily they react.", "rates": [{"celsius": 1100, "log10_per_second": {"r²SCAN+rVV10": 12.3, "HSE06-D3(BJ)": 12.0, "rev-vdW-DF2": 12.1, "RPBE": null, "ωB97M-V": 11.7}, "spread_in_decades": 0.6}, {"celsius": 1350, "log10_per_second": {"r²SCAN+rVV10": 12.4, "HSE06-D3(BJ)": 12.1, "rev-vdW-DF2": 12.2, "RPBE": null, "ωB97M-V": 11.9}, "spread_in_decades": 0.5}, {"celsius": 1600, "log10_per_second": {"r²SCAN+rVV10": 12.4, "HSE06-D3(BJ)": 12.2, "rev-vdW-DF2": 12.2, "RPBE": null, "ωB97M-V": 12.0}, "spread_in_decades": 0.4}]}, {"of": "Backwards from the path's end over the saddle.", "rates": [{"celsius": 1100, "log10_per_second": {"r²SCAN+rVV10": 7.5, "HSE06-D3(BJ)": 7.5, "rev-vdW-DF2": 7.9, "RPBE": 7.8, "ωB97M-V": 7.3}, "spread_in_decades": 0.6}, {"celsius": 1350, "log10_per_second": {"r²SCAN+rVV10": 8.4, "HSE06-D3(BJ)": 8.4, "rev-vdW-DF2": 8.7, "RPBE": 8.6, "ωB97M-V": 8.2}, "spread_in_decades": 0.5}, {"celsius": 1600, "log10_per_second": {"r²SCAN+rVV10": 9.1, "HSE06-D3(BJ)": 9.0, "rev-vdW-DF2": 9.3, "RPBE": 9.3, "ωB97M-V": 8.9}, "spread_in_decades": 0.4}]}]}, "notes": ["HSE06-D3(BJ)'s values are less sure, since the program warned of the path's start (dispersion reference change)."], "states": {"about": "All of these are r²SCAN+rVV10's, unless a key names another method. An atom's number is its place in the cell, and a bonded neighbour is any atom within about 1.3 times the sum of the covalent radii, which at a saddle can be a mere contact. Energies count from the surface before the step, with any arriving gas far away. An imaginary wavenumber is from DFT's curvature along a direction that the optimiser's model gave, so its size is a lower limit. Stiff vibrations are the harmonic ones above 1300 cm⁻¹, of the atoms around the reacting bonds alone. Bader's charges are left out where their basins were doubtful, and on a slab with covalent bonds between like atoms, where their signs can mislead. Löwdin's are on another scale, and are too positive by the electrons that their orbitals miss, as their mean shows. A slab's gap and edges are those of the whole thin slab at its k-points, surface states and underside included, so they aren't the material's own. Those points omit Γ, so they can overstate even the slab's gap, and serve only to compare states. Where a molecule has no bound empty level, its LUMO is a state of its box. The dipole is the whole cell's, and is positive where its positive end is on top.", "in_order": [{"state": "the surface before the step", "is": "a minimum", "lengths_Å": {"Si11–H143": 1.49}, "stiff_vibrations_per_cm": [2198, 2203], "bonded_neighbours_Å": {"Si11": "H143 1.49, C23 1.89, C27 1.89, Si12 2.38", "H143": "Si11 1.49"}, "loewdin_charges_e": {"Si11": 0.65, "H143": -0.08, "mean of all atoms": 0.04}, "gap_eV": {"r²SCAN+rVV10": 2.49, "HSE06-D3(BJ)": 3.03}, "band_edges_from_the_vacuum_eV": {"r²SCAN+rVV10": {"highest_filled": -5.5, "lowest_empty": -3.01}, "HSE06-D3(BJ)": {"highest_filled": -5.82, "lowest_empty": -2.79}}, "dipole_e_Å": 0.13}, {"state": "the arriving gas", "is": "a molecule of SiHCl", "stiff_vibrations_per_cm": [2000], "bonded_neighbours_Å": {"Si145": "H147 1.53, Cl146 2.08"}, "loewdin_charges_e": {"Si145": 0.46, "mean of all atoms": 0.06}, "homo_lumo_gap_eV": {"r²SCAN+rVV10": 2.43, "HSE06-D3(BJ)": 3.25}}, {"state": "the path's start", "is": "a minimum", "energy_eV": -0.77, "lengths_Å": {"Si145–Si11": 2.63, "Si145–H143": 1.82, "Si11–H143": 1.55}, "stiff_vibrations_per_cm": [1854, 2025, 2215], "bonded_neighbours_Å": {"Si11": "H143 1.55, C27 1.87, C23 1.87, Si12 2.37, Si145 2.63", "H143": "Si11 1.55, Si145 1.82", "Si145": "H147 1.52, H143 1.82, Cl146 2.11, Si11 2.63"}, "loewdin_charges_e": {"Si11": 0.7, "H143": -0.03, "Si145": 0.34, "mean of all atoms": 0.04}, "gap_eV": {"r²SCAN+rVV10": 2.37, "HSE06-D3(BJ)": 2.93}, "dipole_e_Å": -0.19}, {"state": "the saddle", "is": "a saddle", "energy_eV": -0.67, "lengths_Å": {"Si145–Si11": 2.38, "Si145–H143": 1.67, "Si11–H143": 1.73}, "angles_deg": {"H143–Si11–Si145": 44, "Si11–H143–Si145": 89}, "imaginary_wavenumber_per_cm": 293, "stiff_vibrations_per_cm": [1559, 2151, 2214], "bonded_neighbours_Å": {"Si11": "H143 1.73, C27 1.88, C23 1.90, Si12 2.37, Si145 2.38", "H143": "Si145 1.67, Si11 1.73", "Si145": "H147 1.49, H143 1.67, Cl146 2.09, Si11 2.38"}, "loewdin_charges_e": {"Si11": 0.65, "H143": -0.02, "Si145": 0.37, "mean of all atoms": 0.04}, "gap_eV": {"r²SCAN+rVV10": 2.42, "HSE06-D3(BJ)": 2.95}, "dipole_e_Å": -0.08}, {"state": "the path's end", "is": "a minimum", "energy_eV": -2.25, "lengths_Å": {"Si145–Si11": 2.33, "Si145–H143": 1.49, "Si11–H143": 3.05}, "stiff_vibrations_per_cm": [2194, 2200, 2206], "bonded_neighbours_Å": {"Si11": "C27 1.89, C23 1.89, Si145 2.33, Si12 2.40", "H143": "Si145 1.49", "Si145": "H147 1.49, H143 1.49, Cl146 2.07, Si11 2.33"}, "loewdin_charges_e": {"Si11": 0.5, "H143": -0.07, "Si145": 0.57, "mean of all atoms": 0.04}, "gap_eV": {"r²SCAN+rVV10": 2.49, "HSE06-D3(BJ)": 3.04}, "dipole_e_Å": -0.05}]}, "structures": {"about": "Positions in Å of the reacting groups and the atoms that hold them, with the vacuum along +z. The slab is periodic in its plane, so two bonded atoms may be printed a cell apart. The minima and saddles are r²SCAN+rVV10's.", "the path's start": "Si11 6.54 6.16 13.74; Si12 8.91 6.14 13.79; C23 6.17 4.61 12.75; C27 6.17 7.71 12.77; H143 5.76 6.02 15.08; Si145 6.87 6.83 16.27; Cl146 5.15 7.07 17.47; H147 7.23 5.39 16.60", "the saddle": "Si11 6.56 6.17 13.80; Si12 8.92 6.14 13.78; C23 6.17 4.62 12.77; C27 6.16 7.70 12.78; H143 5.98 5.41 15.24; Si145 6.55 6.71 16.12; Cl146 4.88 6.94 17.36; H147 7.40 5.69 16.80", "the path's end": "Si11 6.50 6.16 13.80; Si12 8.90 6.15 13.77; C23 6.17 4.61 12.78; C27 6.17 7.70 12.77; H143 7.20 4.95 16.52; Si145 6.44 6.17 16.14; Cl146 4.77 6.23 17.35; H147 7.27 7.36 16.49"}, "run_times": ["relaxations with the learned potential PET-MAD and D3(BJ) (144 atoms): 103 s on 8 vCPUs (AMD EPYC).", "search for the step's paths with the learned potential PET-MAD and D3(BJ) (147 atoms): 1,603 s on 16 vCPUs (AMD EPYC).", "r²SCAN+rVV10 relaxation in our DFT code, with the learned potential PET-MAD choosing the steps, 3 runs (144 to 147 atoms): 52 to 120 s each on 16 vCPUs (AMD EPYC, Intel Xeon).", "r²SCAN+rVV10 single point in our DFT code, with a search for lower electronic states, 6 runs (144 to 147 atoms): 103 to 264 s each on 16 vCPUs (AMD EPYC).", "r²SCAN+rVV10 relaxation of a molecule in our DFT code, with the learned potential PET-MAD choosing the steps (3 atoms): 22 s on 8 vCPUs (Intel Xeon).", "r²SCAN+rVV10 single point of a molecule in our DFT code, with a search for lower electronic states (3 atoms): 26 s on 8 vCPUs (AMD EPYC).", "r²SCAN+rVV10 search for saddles and their ends in our DFT code, with the learned potential PET-MAD choosing the steps (147 atoms): 1,425 s on 16 vCPUs (Intel Xeon).", "rev-vdW-DF2 single point of a molecule in our DFT code, with a search for lower electronic states (3 atoms): 26 s on 8 vCPUs (AMD EPYC).", "RPBE single point of a molecule in our DFT code, with a search for lower electronic states (3 atoms): 14 s on 8 vCPUs (AMD EPYC).", "HSE06-D3(BJ) single point of a molecule in our DFT code, with a search for lower electronic states (3 atoms): 21 s on 8 vCPUs (AMD EPYC).", "ωB97M-V single point of a molecule in our DFT code, with a search for lower electronic states (3 atoms): 48 s on 8 vCPUs (AMD EPYC).", "rev-vdW-DF2 single point in our DFT code, with a search for lower electronic states (144 atoms): 55 s on 16 vCPUs (AMD EPYC).", "RPBE single point in our DFT code, with a search for lower electronic states (144 atoms): 46 s on 16 vCPUs (AMD EPYC).", "HSE06-D3(BJ) single point in our DFT code, with a search for lower electronic states (144 atoms): 21 s on one H200.", "ωB97M-V single point in our DFT code, with a search for lower electronic states (144 atoms): 75 s on one H200.", "rev-vdW-DF2 single points on 3 structures in our DFT code, with a search for lower electronic states (147 atoms): 496 s on 16 vCPUs (Intel Xeon).", "RPBE single points on 3 structures in our DFT code, with a search for lower electronic states (147 atoms): 399 s on 16 vCPUs (Intel Xeon).", "HSE06-D3(BJ) single points on 3 structures in our DFT code, with a search for lower electronic states (147 atoms): 59 s on one H100.", "ωB97M-V single points on 3 structures in our DFT code, with a search for lower electronic states (147 atoms): 214 s on one H100.", "r²SCAN+rVV10 force constants by finite differences in our DFT code, 4 runs (144 to 147 atoms): 442 to 1,538 s each on 16 vCPUs (AMD EPYC, Intel Xeon).", "r²SCAN+rVV10 force constants by finite differences in our DFT code (3 atoms): 46 s on 8 vCPUs (AMD EPYC)."]}